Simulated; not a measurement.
{"formula": "Tl2SiS3", "space_group": "P-1", "property": "point defect", "of": {"defect": "interstitial Si"}, "method": {"name": "r²SCAN+rVV10 supercell at one k-point, searched from several starting structures in PBEsol, corrected for its size, and set against HSE06's band edges", "program": "VASP 6.6.1, with our DFT code for the band edges and the permittivity, and pydefect 0.10.1 for the correction"}, "notes": ["Charges from +4 to 0 were calculated, in a supercell of 48 atoms whose images lie 10.7 Å apart. There, at one mean-value k-point, away from Γ, VASP relaxed 19 defect structures with PBEsol, and then, with r²SCAN+rVV10, the best at each charge that the defect held. A relaxation stops, often at its first step in the second functional, once it is predicted to gain under 4 meV more in the first or 8 meV in the second, and that gain is counted. One that runs out of steps may have up to 50 meV left. The size correction (after Kumagai and Oba) uses a static permittivity of 12 to 22 by axis.", "The remaining notes are on the crystal's structure and ground state.", "The gap in r²SCAN+rVV10 is typically 20 to 30% too narrow, by our tests.", "With spin–orbit coupling a gap in r²SCAN+rVV10 is usually too narrow, so it needn't be nearer the real one than the gap without."], "caution": "Some of these results are doubtful; see the notes after them.", "structure": {"cell": {"a": 6.549, "b": 6.681, "c": 8.328, "alpha": 68.2, "beta": 90.86, "gamma": 68.52}, "sites": [["Tl", "2i", 0.0592, 0.1115, 0.1713], ["Tl", "2i", 0.3112, 0.2574, 0.6098], ["Si", "2i", 0.4538, 0.4318, 0.1789], ["S", "2i", 0.1277, 0.5076, 0.2269], ["S", "2i", 0.2996, 0.7474, 0.5977], ["S", "2i", 0.479, 0.7511, 0.9962]], "relaxed_in": "r²SCAN+rVV10", "starting_structure": "a calculated one from the Materials Project"}, "values": {"host_band_gap_eV": 2.64, "stable_charges": [4, 3, 2, 1, 0], "further_charges_may_be_stable": true, "transition_levels": [{"charges": "+4/+3", "above_valence_band_eV": 0.36, "below_conduction_band_eV": 2.28}, {"charges": "+3/+2", "above_valence_band_eV": 0.58, "below_conduction_band_eV": 2.06}, {"charges": "+2/+1", "above_valence_band_eV": 1.14, "below_conduction_band_eV": 1.5}, {"charges": "+1/0", "above_valence_band_eV": 1.76, "below_conduction_band_eV": 0.88}], "formation_energy_with_fermi_level_at_valence_band_top_eV": {"+4": -1.05, "+3": -0.69, "+2": -0.1, "+1": 1.03, "0": 2.8}, "formation_energy_with_fermi_level_in_mid_gap_eV": 2.35, "growth_for_these_energies": {"favours_the_defect": "most", "chemical_potentials_from_elements_at_0_K_eV": {"Si": 0.0}, "in_equilibrium_with": ["elemental Si"]}, "opposite_growth": {"chemical_potentials_from_elements_at_0_K_eV": {"Si": -2.66}, "in_equilibrium_with": ["elemental S", "solid Tl₄SiS₄ from the Materials Project"], "adds_to_formation_energy_eV": 2.66}, "unpaired_electrons": {"+4": 0, "+3": 1, "+2": 0, "+1": 1, "0": 0}, "capture_of_a_carrier": {"charge_before": 2, "captures": "electron", "zero_phonon_line_eV": 1.5, "relaxation_energy_eV": 0.33, "mean_phonon_energy_meV": 26, "huang_rhys_factor": 12.9, "classical_barrier_to_nonradiative_capture_eV": 1.03, "emission_peak_if_radiative_eV": 1.17, "emission_width_at_300_K_eV": 0.32}}, "ground_state": {"method": "r²SCAN+rVV10", "program": "our DFT code", "energy_above_hull_meV_per_atom": 0, "magnetic_order": "none"}, "notes_on_the_results": {"notes": ["Aligned by the mean electrostatic potential, HSE06's valence-band top lies 0.21 eV below r²SCAN+rVV10's, and its conduction-band bottom 0.18 eV above r²SCAN+rVV10's, whose gap is 2.25 eV with the supercell's settings. These values leave out spin–orbit coupling, which narrows the ground state's gap by 0.13 eV. Unless it is said below, a deep level stays put while those edges move, so its depth changes by that edge's shift.", "At a charge of +2, it has 2 S at 2.23 Å, and one Tl atom has moved 0.9 Å away from it. At a charge of +1, with one unpaired electron and 60% of the atoms' spin on one Si and two Tl, it has 2 S at 2.26 Å, and one Tl atom has moved 0.9 Å away from it. At a charge of +3, with one unpaired electron and 46% of the atoms' spin on one Tl and one Si, it has 3 S at 2.18 to 2.21 Å, and one Tl atom has moved 1.1 Å away from it. At a charge of +4, it has 3 S at 2.14 Å and 1 Tl at 2.57 Å, and one Tl atom has moved 1.3 Å away from it. At a charge of 0, it has 2 S at 2.26 to 2.38 Å, and one Tl atom has moved 0.8 Å away from it.", "At a charge of +2 the defect can capture an electron from the conduction-band bottom, which frees 1.50 eV. The atoms then move, by 5.6 amu^½ Å in mass-weighted distance, and give 0.33 eV to phonons, so the emission peaks at 1.17 eV. Of that relaxation, 0.16 eV is the correction for the cell's size, mostly for the ions' polarisation beyond it. The motion and its forces are only those within the cell. By the forces that set off that motion, the phonons' mean energy is 26 meV, and so the Huang–Rhys factor is 13. That makes the band 0.22 eV wide at half its height in the cold, and 0.32 eV at 300 K. The two states' parabolas cross 1.0 eV up, which is the classical barrier to capture without light. Any error in HSE06's gap passes into these energies. Stiff modes rule the phonons' mean energy, so the Huang–Rhys factor is a lower bound. In our tests in GaN, this method's emission peaks were 0.15 to 0.9 eV too low.", "At a charge of +4, +2 and 0 at least one starting structure didn't settle, or rearranged the whole cell, and is left out. No run was made at a negative charge, since the search stops where PBEsol shows no level of the defect's own for more electrons, so such a state isn't ruled out.", "With the Fermi level less than 0.26 eV above the valence-band top its energy is below zero, so it would form until it had pushed the Fermi level back.", "The size correction reaches 2.2 eV, so the energy at a charge of +4 is less sure. The charge +3 is stable by only 0.11 eV, which is within this method's error, so it may not be stable at all. Each charge's spin was chosen at a k-point that splits degenerate levels, and in PBEsol unless another came close there, so a higher one may be the true one. Only its likeliest places were calculated, so a lower one may have been missed. Only the nearest neighbours are listed, so longer bonds may be left out. In such a compound of Tl, HSE06's gap may be too wide as well as too narrow, and the levels' depths err with it. The edges' error also passes into the formation energies of charged states, and of those with a shallow or localised carrier.", "The remaining notes are on the crystal's structure and ground state.", "Learned potentials relaxed some other structures of this formula and put them higher, and DFT didn't calculate them, so one may still be lower."], "on_the_method": {"known_error": "This sort of defect wasn't checked systematically, but donors' levels deeper than 0.1 eV were 0.4 eV from measured ones on average, and anion vacancies' 0.6 eV; formation energies were 0.5 eV off for Schottky and Frenkel pairs, nearly all in halides, and a like calculation of neutral oxygen vacancies was 0.8 eV off."}}, "run_times": {"this_property": ["Our DFT code, r²SCAN single point (12 atoms, 36 k-points): 9 s on 4 vCPUs (AMD EPYC).", "Our DFT code, r²SCAN single point (12 atoms, 120 k-points): 8 s on 16 vCPUs (AMD EPYC).", "Our DFT code, r²SCAN single point with band energies, 2 runs (12 atoms, 36 k-points): 6 s (bands at 53 k-points) and 10 s (bands at 102 k-points) on 16 vCPUs (AMD EPYC).", "Our DFT code, r²SCAN single point with band energies, 2 runs (12 atoms, 36 k-points): 12 s (bands at 15 k-points) and 16 s (bands at 30 k-points) on 4 vCPUs (AMD EPYC).", "Our DFT code, HSE06 single point with band energies (12 atoms, 36 k-points, bands at 4 k-points): 2.4 min on 16 vCPUs (AMD EPYC).", "Our DFT code, r²SCAN single point with band energies (12 atoms, 60 k-points, bands at 4 k-points): 11 s on 4 vCPUs (AMD EPYC).", "Our DFT code, r²SCAN DFPT Γ-point phonons, permittivity and Born charges with their ground state (12 atoms, 48 k-points, further k-points of its own for the field's response): 44 s on 16 vCPUs (AMD EPYC).", "Our DFT code, r²SCAN DFPT Γ-point phonons with their ground state (12 atoms, 210 k-points): 83 s on 16 vCPUs (AMD EPYC).", "pydefect, finite-size charge corrections, 20 runs: 2 to 3 s each on 4 vCPUs (AMD EPYC), summing to 53 s.", "Its runs, timed or not, include those on the perfect crystal, and any on an element, but not those behind its hull of competing phases."]}}